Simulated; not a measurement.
{"property": "formation energy and charge levels of a defect in a 2D semiconductor or insulator", "host": "monolayer HfS₂ (1T)", "formula": "HfS2", "defect": "Nb on a site of Hf beside F on a site of S", "symbol": "Nb_Hf–F_S", "series": ["Atoms on a site of Hf, beside F on a site of S, in monolayer HfS₂, with what is put in changing", "Monolayers with Nb on the site of a cation beside F on the site of an anion, with the host changing"], "method": "Plane-wave PAW DFT in our DFT code, on a free-standing monolayer that repeats only in its plane, with no symmetry and no vibrations. r²SCAN+rVV10 made 59 rough relaxations in a cell of 36 sites at one k-point, from different sites, remade bonds, random moves and net spins, and from the lowest neutral shapes among 120 relaxations in a learned potential. The search had no starts from the learned potential PET-MAD. In 3,051 other cases its starts gave a neutral form over 0.1 eV (4% of a typical gap) below the other first starts' in 1.0%, and such a form of another defect in 2.4%. That test covered only neutral states. r²SCAN+rVV10 relaxed the lowest few at each charge in the main cell of 108 sites at Γ, and HSE06, which has no dispersion here, relaxed the lowest few of those, and each charge's shape at the next. r²SCAN+rVV10 also tried HSE06's lowest. rev-vdW-DF2 relaxed only r²SCAN+rVV10's lowest, or failing that HSE06's. Each of these three functionals has its own lattice, which is held. Forces were brought under 0.025 eV/Å. The charges from −2 to +2 were tried. The screened hybrid is a single point on HSE06's structure. It is r²SCAN with a share of exact exchange that follows the sheet's calculated screening, from 10% at short range to 100% at long range. Spin–orbit coupling is only in the values that name it, which are single points with any moment along the normal. Each listed charge's lowest state in the main cell was tested by our DFT code's search for lower electronic states. A charged cell is corrected to a lone defect by our own form of the dielectric-slab correction (after Komsa and others, Phys. Rev. X 4, 031044), with r²SCAN+rVV10's static polarisabilities and the far atoms' potentials.", "lab_check_and_known_error": "This kind missed its lab check for levels, sites and ionisation energies, and passed it for the type of doping. The levels were measured by tunnelling in Mo and W dichalcogenides on substrates, while these sheets are free, and are themselves uncertain by 0.1 to 0.35 eV. With spin–orbit shifts added, HSE06's one-electron levels missed 21 measured depths by 0.30 eV on average (14% of the gap, against a mark of 10%), mostly by being shallower, and ordered 87% of clearly different pairs rightly. Its charge transition levels missed 12 by 0.29 eV (15%), the screened hybrid's by 0.27 (14%), and both ordered only 55% rightly. HSE06 had the measured type of doping in 24 of 26 cases, and the site, shape or spin in 10 of 14, some of them measured on thicker crystals, and two hosts' ionisation energies missed by 3% on average. Before doubtful measurements were set aside those were 25 of 29, 10 of 15 and, for three hosts, 6%. No formation energy was checked against a measurement. In r²SCAN+rVV10, and mostly in Mo and W dichalcogenides, a cell about twice as large moved formation energies and levels by 0.02 eV on average (under 1% of the mean energy or gap), though a shallow carrier's can move by 0.2. In that functional VASP repeated 49 formation energies to 0.02 eV on average (0.7% of their mean size), and 99 levels to under 0.01 eV (0.3% of the gap). In 59 cases from across this kind, a search with three times the starts found an HSE06 state that was over 0.1 eV lower (4% of a typical gap) at 10 of 195 charges, by up to 0.85 eV, though at none in a Mo or W dichalcogenide.", "definitions": "A defect counts as named while its guests stay near their sites and no other atom leaves its own by most of a bond. Other defects of the same atoms, such as swaps, weren't searched in full. Charge transition levels are thermodynamic, between the lowest shapes and spins found at each charge, and include the weakly screened energy of charging a sheet in vacuum. Of the band gaps, only the screened hybrid's and G₀W₀'s have that energy too, so a level just beyond another method's edge (a negative depth) can be inside a free sheet's gap. The screened hybrid's depths can be a few tenths of an eV too large, as its gap is mostly wider than G₀W₀'s and lacks spin–orbit coupling. A substrate or a dielectric would narrow the gap, and make donors and acceptors shallower. A carrier spreads over the cell if its mean weight on the outer half of the atoms is over 60% of that on all. A charge that is only such a carrier isn't counted, and a method that doesn't hold a charge has no value for its levels. A defect that is positive at mid-gap acts as a donor, and one that is negative as an acceptor, while a neutral one may still be a deep trap. There two charges are given where a level lies within 0.1 eV, and a neutral defect's spread carrier counts as given up. The screening length is 2π times the in-plane polarisability. One-electron levels are Kohn–Sham eigenvalues above that method's valence band, aligned by the far atoms with no charge correction. They're among the ten bands on either side of the last filled one, less those that spread over the cell. Without spin or spin–orbit coupling each holds two electrons. HSE06's solid reservoirs have r²SCAN+rVV10's cells, which are scaled to its own minimum unless they hold layers, chains or molecules. In a limit that is rich in one of the host's elements, the monolayer sets the other's, and no further compound is considered. A method in which the monolayer is unstable against its elements has no such limits. Heights count from the bent sheet, and nearest atoms are in Å from the defect's middle, with z along the normal. Moments are Hirshfeld's. A small v is a vacancy.", "notes": ["In HSE06 the level to the charge -2 lies well inside the conduction band, and isn't listed."], "host_values": {"lattice_constants_Å": {"HSE06": [3.649], "r²SCAN+rVV10": [3.633], "rev-vdW-DF2": [3.629]}, "bonds_in_HSE06_Å": {"Hf–S": [2.55]}, "band_gap_eV": {"HSE06": 2.18, "screened hybrid": 3.05, "r²SCAN+rVV10": 1.63, "rev-vdW-DF2": 1.22, "r²SCAN+rVV10 with spin–orbit coupling": 1.56, "G₀W₀ from r²SCAN, on HSE06's structure": 3.04}, "valence_band_from_the_vacuum_eV": {"HSE06": -7.06, "screened hybrid": -7.5, "r²SCAN+rVV10": -6.71, "rev-vdW-DF2": -6.52, "r²SCAN+rVV10 with spin–orbit coupling": -6.64}, "static_screening_length_in_r²SCAN+rVV10_Å": 101.8, "carriers_trapped_by_the_perfect_sheet": {"about": "In the same cells and methods, the sheet with no defect was searched for a pair of holes or of electrons that traps itself, from joined atoms and broken bonds, and in HSE06 for a single carrier, from a few distortions. A positive depth means that they are lower trapped than in the band, and a negative one that the state is metastable. No barrier to trapping was calculated, and none of this was checked against a measurement.", "states": [{"carriers": "two holes", "structure_in_HSE06": "Of the host's atoms, these have drawn together: S–S from 3.65 to 2.09 Å. Of the host's atoms, these have drawn apart: Hf–S from 2.55 to 3.66 Å (×2). The sheet bends by 0.2 Å across the cell.", "transition": "(+2/0)", "above_the_valence_band_eV": {"HSE06": -0.27, "screened hybrid": 0.06, "r²SCAN+rVV10": -0.7}}]}, "formation_energy_eV_per_formula_unit": {"HSE06": -5.32, "r²SCAN+rVV10": -5.21, "rev-vdW-DF2": -4.72}}, "formation_energy_when_neutral_eV": {"from bcc Nb, F₂ gas, hcp Hf and α-S": {"HSE06": 0.11, "r²SCAN+rVV10": 0.02, "rev-vdW-DF2": -0.03}, "on the two limits": "They are lower bounds, since a guest's own compounds with the host's elements may form first, which can raise them by several eV.", "Hf-rich, with Nb from bcc Nb and F from F₂ gas": {"HSE06": -2.55, "r²SCAN+rVV10": -2.58, "rev-vdW-DF2": -2.39}, "S-rich, with Nb from bcc Nb and F from F₂ gas": {"HSE06": -5.21, "r²SCAN+rVV10": -5.19, "rev-vdW-DF2": -4.75}}, "energy_to_part_it_into_its_two_neutral_defects_eV": {"HSE06": 0.6, "r²SCAN+rVV10": 0.41, "rev-vdW-DF2": 0.23}, "charge_with_the_Fermi_level_at_mid_gap": {"HSE06": "+1", "screened hybrid": "+1", "r²SCAN+rVV10": "+1", "rev-vdW-DF2": "+1"}, "charges_stable_within_the_gap": {"HSE06": [2, 1, 0, -1], "screened hybrid": [2, 1, 0, -1]}, "charge_transition_levels": [{"transition": "(+2/+1)", "from_the_vacuum_eV": {"HSE06": -6.28, "screened hybrid": -6.29, "r²SCAN+rVV10": -6.18, "rev-vdW-DF2": -6.15, "r²SCAN+rVV10 with spin–orbit coupling": -6.18}, "above_the_valence_band_eV": {"HSE06": 0.78, "screened hybrid": 1.2, "r²SCAN+rVV10": 0.53, "rev-vdW-DF2": 0.37, "r²SCAN+rVV10 with spin–orbit coupling": 0.46}, "below_the_conduction_band_eV": {"HSE06": 1.4, "screened hybrid": 1.85, "r²SCAN+rVV10": 1.1, "rev-vdW-DF2": 0.86, "r²SCAN+rVV10 with spin–orbit coupling": 1.1}}, {"transition": "(+1/0)", "from_the_vacuum_eV": {"HSE06": -5.6, "screened hybrid": -5.65, "r²SCAN+rVV10": -5.62, "rev-vdW-DF2": -5.64, "r²SCAN+rVV10 with spin–orbit coupling": -5.62}, "above_the_valence_band_eV": {"HSE06": 1.46, "screened hybrid": 1.84, "r²SCAN+rVV10": 1.09, "rev-vdW-DF2": 0.88, "r²SCAN+rVV10 with spin–orbit coupling": 1.03}, "below_the_conduction_band_eV": {"HSE06": 0.72, "screened hybrid": 1.21, "r²SCAN+rVV10": 0.54, "rev-vdW-DF2": 0.34, "r²SCAN+rVV10 with spin–orbit coupling": 0.54}}, {"transition": "(0/-1)", "from_the_vacuum_eV": {"HSE06": -5.06, "screened hybrid": -5.1, "r²SCAN+rVV10": -5.13, "rev-vdW-DF2": -5.26, "r²SCAN+rVV10 with spin–orbit coupling": -5.13}, "above_the_valence_band_eV": {"HSE06": 1.99, "screened hybrid": 2.39, "r²SCAN+rVV10": 1.58, "rev-vdW-DF2": 1.26, "r²SCAN+rVV10 with spin–orbit coupling": 1.51}, "below_the_conduction_band_eV": {"HSE06": 0.19, "screened hybrid": 0.66, "r²SCAN+rVV10": 0.05, "rev-vdW-DF2": -0.04, "r²SCAN+rVV10 with spin–orbit coupling": 0.05}}], "agreement_of_the_methods": "HSE06, r²SCAN+rVV10 and rev-vdW-DF2 all put the formation energy from the elements within 0.15 eV of zero. HSE06, screened hybrid, r²SCAN+rVV10 and rev-vdW-DF2 agree on its charge at mid-gap. From the vacuum, the 4 functionals' (+2/+1) levels span 0.14 eV, or 6% of HSE06's gap. From the vacuum, the 4 functionals' (+1/0) levels span 0.05 eV, or 2% of HSE06's gap. From the vacuum, the 4 functionals' (0/-1) levels span 0.20 eV, or 9% of HSE06's gap.", "states": [{"charge": 2, "method": "HSE06", "net_spin_μB": 0, "structure": "One Nb lies 0.36 Å along the normal and 0.38 Å sideways from a site of Hf, with 5 S at 2.24 and 2.42 (×4) Å and 4 Hf at 3.51 (×2) and 3.68 (×2) Å. One F lies 0.49 Å inwards and 0.42 Å sideways from a site of S, with 2 Hf at 2.15 Å. The two sites are 2.55 Å apart. The Nb and the F are 3.19 Å apart.", "Bader_charges_e": ["Nb +2.05", "F -0.81"], "one_electron_levels_in_the_gap_eV": {"HSE06": ["1.85: empty, 41% on Nb, 37% on S, 22% on Hf", "2.03 (×2): empty, 42% on S, 34% on Hf, 25% on Nb"], "r²SCAN+rVV10 with spin–orbit coupling": ["1.20 (×2): empty", "1.38 (×4): empty"]}, "charge_correction_eV": 1.87, "nearest_atoms": ["Nb 0.00 -1.45 -0.43", "F 0.00 1.45 0.89", "Hf -1.80 2.18 -0.03", "Hf 1.80 2.18 -0.03", "S 0.00 -3.32 -1.66", "S 1.63 -2.07 1.24", "S -1.63 -2.07 1.25", "S 1.68 -0.03 -1.43", "S -1.69 -0.03 -1.43", "S 0.00 3.20 -1.54", "S 1.79 4.21 1.40", "S -1.79 4.21 1.40", "Hf 1.92 -4.36 0.02", "Hf -1.92 -4.36 0.03", "S 3.54 1.01 1.38", "S -3.54 1.01 1.38", "Hf 3.64 -1.07 -0.09", "Hf -3.64 -1.07 -0.08"]}, {"charge": 1, "method": "HSE06", "net_spin_μB": 1, "structure": "One Nb lies 0.36 Å along the normal and 0.38 Å sideways from a site of Hf, with 5 S at 2.25, 2.47 (×2) and 2.49 (×2) Å and 6 Hf at 3.48 (×2), 3.58 (×2) and 4.05 (×2) Å. One F lies 0.54 Å inwards and 0.40 Å sideways from a site of S, with 2 Hf at 2.15 Å. The two sites are 2.55 Å apart. The Nb and the F are 3.14 Å apart.", "largest_moments_μB": ["Nb 0.69"], "Bader_charges_e": ["Nb +1.87", "F -0.81"], "one_electron_levels_in_the_gap_eV": {"HSE06": ["0.85: up, filled, 51% on Nb, 38% on S, 11% on Hf", "2.10 (×2): up, empty, 44% on Hf, 41% on S, 16% on Nb"], "r²SCAN+rVV10 with spin–orbit coupling": ["0.88: filled", "1.43 (×2): empty"]}, "charge_correction_eV": 0.47, "nearest_atoms": ["Nb 0.00 -1.44 -0.44", "F 0.00 1.44 0.80", "Hf -1.80 2.17 -0.14", "Hf 1.80 2.17 -0.13", "S 0.00 -3.34 -1.66", "S 1.66 -2.08 1.27", "S -1.66 -2.08 1.27", "S 1.73 0.01 -1.51", "S -1.73 0.01 -1.51", "S 0.00 3.24 -1.60", "S -1.78 4.19 1.35", "S 1.78 4.19 1.35", "Hf 1.90 -4.32 0.03", "Hf -1.90 -4.32 0.03", "S 3.53 1.05 1.35", "S -3.52 1.05 1.34", "Hf 3.54 -1.06 -0.10", "Hf -3.54 -1.06 -0.10"]}, {"charge": 0, "method": "HSE06", "net_spin_μB": 2, "structure": "One Nb lies 0.23 Å along the normal and 0.30 Å sideways from a site of Hf, with 5 S at 2.36, 2.48, 2.50, 2.53 and 2.57 Å and 6 Hf at 3.34, 3.50 (×2), 3.58, 3.93 and 3.95 Å. One F lies 0.58 Å inwards and 0.32 Å sideways from a site of S, with 2 Hf at 2.17 Å. The two sites are 2.55 Å apart. The Nb and the F are 2.92 Å apart.", "largest_moments_μB": ["Nb 1.24", "Hf 0.14", "S 0.09", "S 0.07", "Hf 0.07", "S 0.06"], "Bader_charges_e": ["Nb +1.71", "F -0.82"], "one_electron_levels_in_the_gap_eV": {"HSE06": ["1.03 (×2): up, filled, 46% on Nb, 37% on S, 16% on Hf", "2.12: up, empty, 45% on Hf, 40% on S, 14% on Nb"], "r²SCAN+rVV10 with spin–orbit coupling": ["0.97 (×2): filled", "1.44: empty"]}, "nearest_atoms": ["Nb -0.02 -1.36 -0.31", "F 0.02 1.36 0.75", "Hf -1.80 2.14 -0.14", "Hf 1.83 2.12 -0.21", "S 0.04 -3.33 -1.61", "S 1.72 -2.09 1.30", "S -1.74 -2.12 1.38", "S -1.76 0.00 -1.50", "S 1.77 -0.02 -1.57", "S 0.00 3.23 -1.61", "Hf -1.78 -4.19 -0.03", "S 1.81 4.15 1.31", "S -1.76 4.18 1.35", "Hf 1.86 -4.29 -0.01", "Hf -3.51 -1.08 -0.05", "Hf 3.54 -1.06 -0.13", "S 3.54 1.05 1.31", "S -3.51 1.06 1.37"]}, {"charge": -1, "method": "HSE06", "net_spin_μB": 3, "structure": "One Nb lies 0.14 Å along the normal and 0.32 Å sideways from a site of Hf, with 5 S at 2.43, 2.52 (×2) and 2.58 (×2) Å and 6 Hf at 3.30 (×2), 3.51 (×2) and 3.93 (×2) Å. One F lies 0.57 Å inwards and 0.33 Å sideways from a site of S, with 2 Hf at 2.17 Å. The two sites are 2.55 Å apart. The Nb and the F are 2.93 Å apart.", "largest_moments_μB": ["Nb 1.64", "Hf 0.19", "Hf 0.19", "S 0.14", "S 0.10", "S 0.10", "Hf 0.09"], "Bader_charges_e": ["Nb +1.55", "F -0.82"], "one_electron_levels_in_the_gap_eV": {"HSE06": ["1.22 (×2): up, filled, 42% on Nb, 36% on S, 21% on Hf", "1.36: up, filled, 46% on Nb, 35% on S, 19% on Hf"], "r²SCAN+rVV10 with spin–orbit coupling": ["1.07: filled", "1.10: filled", "1.21: filled"]}, "charge_correction_eV": 0.46, "nearest_atoms": ["Nb 0.00 -1.38 -0.21", "F 0.00 1.38 0.76", "Hf -1.81 2.11 -0.19", "Hf 1.82 2.11 -0.19", "S 0.00 -3.35 -1.64", "S 1.78 -2.12 1.42", "S -1.78 -2.12 1.42", "S 1.76 -0.02 -1.52", "S -1.76 -0.02 -1.52", "S 0.00 3.24 -1.62", "Hf -1.76 -4.16 -0.05", "Hf 1.76 -4.16 -0.04", "S -1.78 4.17 1.33", "S 1.79 4.17 1.33", "Hf 3.49 -1.07 -0.06", "Hf -3.49 -1.07 -0.06", "S 3.52 1.08 1.36", "S -3.52 1.08 1.36"], "next_states_found": [{"higher_by_eV": {"HSE06": 0.26}, "net_spin_μB": 1, "structure": "One Nb lies 0.14 Å along the normal and 0.36 Å sideways from a site of Hf, with 5 S at 2.41, 2.50 (×2) and 2.56 (×2) Å and 6 Hf at 3.26 (×2), 3.52 (×2) and 3.98 (×2) Å. One F lies 0.55 Å inwards and 0.35 Å sideways from a site of S, with 2 Hf at 2.17 Å. The two sites are 2.55 Å apart. The Nb and the F are 2.99 Å apart."}]}], "lowest_neutral_shapes_of_the_search": [{"method": "r²SCAN+rVV10, roughly, in the small cell", "above_the_lowest_eV": 0.0, "net_spin_μB": 2, "structure": "One Nb lies 0.10 Å along the normal and 0.22 Å sideways from a site of Hf, with 5 S at 2.44, 2.50 (×2) and 2.54 (×2) Å and 6 Hf at 3.40 (×2), 3.60, 3.62 and 3.83 (×2) Å. One F lies 0.60 Å inwards and 0.20 Å sideways from a site of S, with 2 Hf at 2.21 Å. The two sites are 2.55 Å apart. The Nb and the F are 2.69 Å apart."}, {"method": "r²SCAN+rVV10, roughly, in the small cell", "above_the_lowest_eV": 0.41, "net_spin_μB": 0, "structure": "One Nb lies 0.15 Å along the normal and 0.39 Å sideways from a site of Hf, with 5 S at 2.33, 2.46 (×2) and 2.50 (×2) Å and 6 Hf at 3.30 (×2), 3.59, 3.61 and 4.00 (×2) Å. One F lies 0.54 Å inwards and 0.35 Å sideways from a site of S, with 2 Hf at 2.17 Å. The two sites are 2.54 Å apart. The Nb and the F are 3.03 Å apart."}], "run_times": ["r²SCAN+rVV10 single point in our DFT code (36 atoms): 14 s on 4 vCPUs (AMD EPYC).", "r²SCAN+rVV10 rough relaxations of the search, up to eight in turn, in our DFT code, 15 runs (36 atoms): 74 to 1,620 s each on 4 vCPUs (AMD EPYC 9755).", "relaxations with a learned potential, and not DFT (36 atoms): 5 s on one shared H100.", "r²SCAN+rVV10 single point in our DFT code, 6 runs (108 atoms): 45 to 238 s each on 16 vCPUs (AMD EPYC, AMD EPYC 9755).", "r²SCAN+rVV10 relaxation in our DFT code, 9 runs (108 atoms): 296 to 1,383 s each on 16 vCPUs (AMD EPYC 9755).", "HSE06 single point in our DFT code (108 atoms): 14 s on one H200.", "HSE06 relaxation in our DFT code, 14 runs (108 atoms): 23 to 78 s each on one H100.", "HSE06 search for a lower electronic state in our DFT code, 5 runs (108 atoms): 57 to 212 s each on one H100.", "r²SCAN+rVV10 search for a lower electronic state in our DFT code, 4 runs (108 atoms): 513 to 1,571 s each on 16 vCPUs (AMD EPYC 9755).", "screened hybrid single point in our DFT code (108 atoms): 819 s on 16 vCPUs (AMD EPYC).", "screened hybrid single point with a search for a lower electronic state in our DFT code, 5 runs (108 atoms): 64 to 231 s each on one H100.", "rev-vdW-DF2 single point in our DFT code (108 atoms): 36 s on 16 vCPUs (AMD EPYC).", "rev-vdW-DF2 relaxation with a search for a lower electronic state in our DFT code, 5 runs (108 atoms): 174 to 664 s each on 16 vCPUs (AMD EPYC 9755).", "r²SCAN+rVV10 spin–orbit single point in our DFT code (108 atoms): 107 s on 32 vCPUs (AMD EPYC).", "r²SCAN+rVV10 spin–orbit single point with a search for a lower electronic state in our DFT code, 4 runs (108 atoms): 25 to 68 s each on one H100."]}